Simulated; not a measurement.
{"subject": "A step of wet etching: the Si–O bond of Si(CH₃)₂(OH)–OSiH₃, attacked in water by H₃O⁺ (hydrolysis), with 3 further water molecules", "context": "The cluster is a free molecule that stands for one site of a low-k organosilicate, with no lattice to hold it. The etchant is met in acid baths. Clusters and etchants are crossed systematically, so this needn't be a workable etch, and one step's rate isn't a film's etch rate.", "cluster_smiles": "C[Si:1](C)(O)[O:2][SiH3]", "etchant_smiles": "[OH3+:3]", "numbered_atoms": "1 is the centre, 2 leaves it, and 3 or an atom like it attacks. Protons on N, O, S and halogens are free to move, so the names are of the starting forms.", "total_charge": 1, "method": {"search": "A learned potential (OrbMol-v2), with a correction for the solvent that we fitted to DFT, searched at random for the complexes, intermediates and saddles, with protons passing directly or by way of the other molecules. It kept only paths on which the named etchant breaks the named bond, though a water may bind the centre too, and which leave the cluster's other bonds whole. So an attack by another of the molecules, on another bond or on a capping group may be faster. Most of that search ran on a quicker network that we taught to copy the potential, which then refined the lowest. All structures are closed shells, so no path by way of radicals, or of the solid's own electrons and holes, was searched.", "structures_and_vibrations": "B3LYP-D4 in PySCF, in a C-PCM continuum of water with SMD's radii (but at least 2 Å for metals), then converged the lowest candidates, followed each saddle downhill to both its ends by relaxations in short steps, and gave the vibrations, by differences of its forces. Its basis is def2-SVP on H to F, and def2-TZVP on heavier atoms without the main groups' f functions, with diffuse functions on N, chalcogens and halogens. Every structure, vibration and energy here is from DFT or beyond. ", "energies": "Final energies are single points by PySCF, in the def2-TZVPD basis with density fitting, in SMD's continuum of water at 25 °C, with SMD18's radii for Br and I and at least 2 Å for each metal. Elements past Kr have def2's scalar-relativistic core potentials, and there is no other relativity, no spin–orbit coupling and no counterpoise correction. The second continuum is C-PCM, with 1.2 times the van der Waals radii (1.32 Å for H, and at least 2.4 Å for metals) and no surface tensions. The values in a vacuum are on the same structures. There most ions with two or more negative charges don't bind their last electrons, which only the basis holds in. CCSD(T) is a composite estimate of its basis limit in a vacuum, with ωB97M-V's solvation energy added: Hartree–Fock in quadruple zeta, MP2's correlation extrapolated from triple and quadruple zeta (both by PySCF), and Psi4's DLPNO-CCSD(T) less its local MP2 in triple zeta, with its normal cut-offs, but for a tight one on pairs and looser ones on triples. The bases are jun-cc-pV(n+d)Z for H, B to F and Al to Cl, cc-pwCVnZ for the d block, and aug-cc-pwCVnZ less its highest diffuse shell for the heavier p block, with core potentials from Cu on. The d block's outer cores and the heavier p block's d shells are correlated, and other cores are frozen. On 14 small reactions of ours, the local approximation was 0.014 eV (0.6% of their mean size) from canonical CCSD(T) on average, and at most 0.04 eV (3%), and bound every complex a little too weakly.", "charges_and_bond_orders": "Charges, Wiberg's bond orders (both in intrinsic atomic orbitals) and frontier levels are ωB97M-V's in SMD. Atoms are numbered by their lines in that point's own structure, and angles are in degrees.", "free_energies": "A free energy adds to each method's energy the zero-point and thermal terms of a rigid rotor and harmonic oscillator, with Grimme's free-rotor entropy for soft modes, at 1 mol/L. Each state is the lowest arrangement that was found for it, with no symmetry number or entropy of conformers, so values are for one bond. Changes of conformer and of hydrogen bonds, the moves of protons away from an intermediate's centre or within the reactants' and products' complexes, and a metal's uptake of water are all taken to be fast.", "barriers_and_rates": "The barrier is the largest rise in free energy along the path, from the separate reactants, their complex, or any intermediate that is reached before that rise's top. B3LYP-D4, with estimated thermal terms, judges which minima off the path are so reached. But where such a minimum seemed deep enough to raise the barrier, and its way in lay within about 30 kJ/mol of that top, ωB97M-V at 25 °C settles it for all methods. Every method's barrier is along the path that is lowest by ωB97M-V, which needn't be its own lowest. Rates are Eyring's, with no tunnelling or recrossing. The continuum is that of pure water at 25 °C at every temperature, which is a rough stand-in for a hot or concentrated bath, and its own entropy is counted in the energy. Bringing molecules together costs a gas's entropy here, so a barrier from the separate reactants probably grows too fast with temperature, by roughly 15 kJ/mol in 100 K, and these rates give no reliable activation energy."}, "known_errors": "These calculations missed their check against measurements, in every method. On 31 measured rates of molecules in water, ωB97M-V's barriers are 13 kJ/mol (17%) off on average, which is over a hundredfold in rate. It orders 49 of 53 clearly different pairs of molecules' rates rightly, but its differences are about as far off as the measured ones are large. Against 19 etch rates of Si, Ge and their compounds, each taken as one site's barrier, it's 27 kJ/mol (30%) off, and orders only 16 of 21 clear pairs rightly, so it doesn't predict selectivities. Its 22 activation energies are 30 kJ/mol (51%) too low on average. No molecule tested an oxidation, fluoride's attack on Si, or any bond of Si or Ge but Si–O, and nothing tested HfO₂, ZrO₂, a low-k film or any III–V compound but AlN. For Si–O bonds, ωB97M-V's barriers are 13 kJ/mol (19%) too high on average for four methylsiloxanes with H₃O⁺ and OH⁻, but 30 (30%) too low against six etch rates of silica. H₃O⁺ has to stay beside the bond, and one of its own few waters attacks, so its barrier is probably higher than in a bath. Water's own path also runs in such a bath, so a barrier above water's doesn't mean that this etchant slows the step. In our own tests, three new searches in place of the one, with an earlier and less thorough way of following them up, moved 102 barriers by 4 kJ/mol (6%) on average, 13 of them by over 10, and by at most 26. Converging and vibrating the structures again in a triple-zeta basis on every atom moved 21 smaller cases' barriers by 1.2 kJ/mol (1.4%) on average, and by at most 4. The forces leave out the grid's response. Adding it, on a finer grid, moved 34 structures' free energies by 0.3 kJ/mol on average (0.4% of a typical barrier), and by at most 3.", "separate_reactants": {"about": "The zero of every level is the cluster alone at 1 mol/L, and the etchant together with its waters at 1 mol/L, each in the continuum.", "cluster": {"centre": "Si2", "centre's_charge": 1.73, "centre's_neighbours": [{"atoms": "Si2–O5", "group": "O(Si), which leaves", "length_ang": 1.656, "bond_order": 0.71, "charge": -1.01, "hydrogen_bonds_accepted": 0}, {"atoms": "Si2–C1", "group": "CH₃", "length_ang": 1.851, "bond_order": 0.82, "charge": -0.93, "angle_from_the_leaving_atom": 110}, {"atoms": "Si2–C3", "group": "CH₃", "length_ang": 1.852, "bond_order": 0.81, "charge": -0.93, "angle_from_the_leaving_atom": 107}, {"atoms": "Si2–O4", "group": "OH", "length_ang": 1.665, "bond_order": 0.75, "charge": -0.91, "hydrogen_bonds_accepted": 0, "angle_from_the_leaving_atom": 109}], "highest_filled_eV": -10.404, "lowest_empty_eV": 0.868}, "etchant_with_its_waters": {"molecules": "H₃O⁺ + 3 H₂O", "highest_filled_eV": -12.24, "imaginary_modes_counted_as_real_per_cm": ["30i"]}}, "mechanism": "associative: the centre takes a new group, and the bond breaks afterwards", "lowest_path_found": [{"point": "the reactants' complex", "molecules": "Si₂C₂H₁₀O₂ + H₃O⁺ + 3 H₂O", "free_energy_at_25_C_kJ_per_mol": {"ωB97M-V": 31.6, "PBE0-D3(BJ)": 26.0, "r²SCAN-D4": 25.8, "LC-ωPBE-D3(BJ)": 32.4, "ωB97M-V in C-PCM": 35.3}, "energy_without_thermal_terms_by_ωB97M-V_kJ_per_mol": -38.3, "centre": "Si2", "centre's_charge": 1.71, "centre's_neighbours": [{"atoms": "Si2–O5", "group": "O(Si), which leaves", "length_ang": 1.675, "bond_order": 0.68, "charge": -1.0, "hydrogen_bonds_accepted": 1}, {"atoms": "Si2–C1", "group": "CH₃", "length_ang": 1.85, "bond_order": 0.83, "charge": -0.93, "angle_from_the_leaving_atom": 109}, {"atoms": "Si2–C3", "group": "CH₃", "length_ang": 1.85, "bond_order": 0.83, "charge": -0.92, "angle_from_the_leaving_atom": 107}, {"atoms": "Si2–O4", "group": "OH", "length_ang": 1.664, "bond_order": 0.74, "charge": -0.89, "hydrogen_bonds_accepted": 1, "angle_from_the_leaving_atom": 107}]}, {"point": "saddle 1", "what": "Between the two ends of its descents, Si2–O7 forms and H24 moves from O8 to O5.", "unstable_mode_per_cm": "139i", "that_mode_mostly_changes": ["Si2–O7", "O8–H24", "O5–H24"], "free_energy_at_25_C_kJ_per_mol": {"ωB97M-V": 100.3, "PBE0-D3(BJ)": 103.3, "r²SCAN-D4": 100.5, "LC-ωPBE-D3(BJ)": 105.2, "ωB97M-V in C-PCM": 99.6}, "energy_without_thermal_terms_by_ωB97M-V_kJ_per_mol": 30.2, "centre": "Si2", "centre's_charge": 1.65, "centre's_neighbours": [{"atoms": "Si2–O5", "group": "OH(Si), which leaves", "length_ang": 1.84, "bond_order": 0.47, "charge": -0.86, "hydrogen_bonds_accepted": 0}, {"atoms": "Si2–C1", "group": "CH₃", "length_ang": 1.851, "bond_order": 0.85, "charge": -0.91, "angle_from_the_leaving_atom": 99}, {"atoms": "Si2–C3", "group": "CH₃", "length_ang": 1.858, "bond_order": 0.85, "charge": -0.9, "angle_from_the_leaving_atom": 95}, {"atoms": "Si2–O4", "group": "OH", "length_ang": 1.675, "bond_order": 0.73, "charge": -0.86, "hydrogen_bonds_accepted": 1, "angle_from_the_leaving_atom": 90}, {"atoms": "Si2–O7", "group": "OH₂", "length_ang": 2.265, "bond_order": 0.23, "charge": -0.73, "hydrogen_bonds_accepted": 0, "angle_from_the_leaving_atom": 169}], "other_changing_bonds": [{"atoms": "O5–H24", "length_ang": 1.101, "bond_order": 0.53}, {"atoms": "O8–H24", "length_ang": 1.364, "bond_order": 0.29}]}, {"point": "intermediate 1", "what": "an adduct", "molecules": "Si₂C₂H₁₃O₃⁺ + 3 H₂O", "free_energy_at_25_C_kJ_per_mol": {"ωB97M-V": 91.3, "PBE0-D3(BJ)": 95.4, "r²SCAN-D4": 95.1, "LC-ωPBE-D3(BJ)": 94.4, "ωB97M-V in C-PCM": 87.8}, "energy_without_thermal_terms_by_ωB97M-V_kJ_per_mol": 22.8, "centre": "Si2", "centre's_charge": 1.66, "centre's_neighbours": [{"atoms": "Si2–O5", "group": "OH(Si), which leaves", "length_ang": 1.937, "bond_order": 0.37, "charge": -0.83, "hydrogen_bonds_accepted": 0}, {"atoms": "Si2–C1", "group": "CH₃", "length_ang": 1.856, "bond_order": 0.84, "charge": -0.9, "angle_from_the_leaving_atom": 93}, {"atoms": "Si2–C3", "group": "CH₃", "length_ang": 1.858, "bond_order": 0.84, "charge": -0.9, "angle_from_the_leaving_atom": 92}, {"atoms": "Si2–O4", "group": "OH", "length_ang": 1.679, "bond_order": 0.71, "charge": -0.85, "hydrogen_bonds_accepted": 1, "angle_from_the_leaving_atom": 84}, {"atoms": "Si2–O7", "group": "OH₂", "length_ang": 1.99, "bond_order": 0.36, "charge": -0.7, "hydrogen_bonds_accepted": 0, "angle_from_the_leaving_atom": 170}], "imaginary_modes_counted_as_real_per_cm": ["49i"]}, {"point": "saddle 2", "what": "Between the two ends of its descents, Si2–O5 breaks and H27 moves from O9 to O7.", "unstable_mode_per_cm": "68i", "that_mode_mostly_changes": ["Si2–O5"], "free_energy_at_25_C_kJ_per_mol": {"ωB97M-V": 98.7, "PBE0-D3(BJ)": 102.4, "r²SCAN-D4": 100.5, "LC-ωPBE-D3(BJ)": 104.4, "ωB97M-V in C-PCM": 98.2}, "energy_without_thermal_terms_by_ωB97M-V_kJ_per_mol": 23.3, "centre": "Si2", "centre's_charge": 1.66, "centre's_neighbours": [{"atoms": "Si2–O5", "group": "OH(Si), which leaves", "length_ang": 2.237, "bond_order": 0.23, "charge": -0.86, "hydrogen_bonds_accepted": 0}, {"atoms": "Si2–C1", "group": "CH₃", "length_ang": 1.857, "bond_order": 0.85, "charge": -0.9, "angle_from_the_leaving_atom": 85}, {"atoms": "Si2–C3", "group": "CH₃", "length_ang": 1.85, "bond_order": 0.86, "charge": -0.91, "angle_from_the_leaving_atom": 89}, {"atoms": "Si2–O4", "group": "OH", "length_ang": 1.673, "bond_order": 0.73, "charge": -0.87, "hydrogen_bonds_accepted": 1, "angle_from_the_leaving_atom": 82}, {"atoms": "Si2–O9", "group": "OH₂", "length_ang": 1.856, "bond_order": 0.46, "charge": -0.69, "hydrogen_bonds_accepted": 0, "angle_from_the_leaving_atom": 171}], "other_changing_bonds": [{"atoms": "O7–H27", "length_ang": 1.512, "bond_order": 0.2}, {"atoms": "O9–H27", "length_ang": 1.041, "bond_order": 0.62}]}, {"point": "the products' complex", "molecules": "SiC₂H₈O₂ + SiH₄O + H₃O⁺ + 2 H₂O", "energy_without_thermal_terms_by_ωB97M-V_kJ_per_mol": -19.3, "centre": "Si2", "centre's_charge": 1.72, "centre's_neighbours": [{"atoms": "Si2–O5", "group": "OH(Si), which leaves", "length_ang": 3.748, "bond_order": 0, "charge": -0.89, "hydrogen_bonds_accepted": 1}, {"atoms": "Si2–C1", "group": "CH₃", "length_ang": 1.845, "bond_order": 0.85, "charge": -0.92}, {"atoms": "Si2–C3", "group": "CH₃", "length_ang": 1.847, "bond_order": 0.83, "charge": -0.93}, {"atoms": "Si2–O4", "group": "OH", "length_ang": 1.689, "bond_order": 0.69, "charge": -0.86, "hydrogen_bonds_accepted": 1}, {"atoms": "Si2–O9", "group": "OH", "length_ang": 1.67, "bond_order": 0.73, "charge": -0.88, "hydrogen_bonds_accepted": 1}]}], "barrier": {"range_over_the_methods_kJ_per_mol": 5.6, "that_range_as_percent_of_ωB97M-V's_barrier": 6, "by_ωB97M-V_it_runs": "from the separate reactants to saddle 1", "its_parts_by_ωB97M-V_kJ_per_mol": {"energy_in_a_vacuum": -25.0, "the_continuum": 55.2, "zero_point_energy": 11.6, "thermal_enthalpy": -4.8, "minus_T_times_entropy": 63.2}, "the_same_rise_by_the_structures'_B3LYP-D4_kJ_per_mol": 108.9}, "rates": [{"celsius": 25, "barrier_by_ωB97M-V_kJ_per_mol": 100.3, "log10_of_the_rate_per_second_with_1_mol_per_L_of_etchant": {"ωB97M-V": -4.8, "PBE0-D3(BJ)": -5.3, "r²SCAN-D4": -4.8, "LC-ωPBE-D3(BJ)": -5.6, "ωB97M-V in C-PCM": -4.7}, "log10_of_the_dilute_rate_constant_from_the_separate_reactants_by_ωB97M-V_L_per_mol_s": -4.8}, {"celsius": 80, "barrier_by_ωB97M-V_kJ_per_mol": 111.5, "log10_of_the_rate_per_second_with_1_mol_per_L_of_etchant": {"ωB97M-V": -3.6, "PBE0-D3(BJ)": -4.1, "r²SCAN-D4": -3.7, "LC-ωPBE-D3(BJ)": -4.4, "ωB97M-V in C-PCM": -3.5}}, {"celsius": 160, "barrier_by_ωB97M-V_kJ_per_mol": 127.6, "log10_of_the_rate_per_second_with_1_mol_per_L_of_etchant": {"ωB97M-V": -2.4, "PBE0-D3(BJ)": -2.8, "r²SCAN-D4": -2.5, "LC-ωPBE-D3(BJ)": -3.0, "ωB97M-V in C-PCM": -2.3}}], "another_path": {"mechanism": "direct: no adduct of the new group was found to lie on the path", "points": ["the reactants' complex", {"point": "saddle 3", "what": "Between the two ends of its descents, Si2–O10 forms, Si2–O5 breaks and H22 moves from O8 to O5.", "unstable_mode_per_cm": "118i", "that_mode_mostly_changes": ["Si2–O10"], "free_energy_at_25_C_kJ_per_mol": {"ωB97M-V": 100.6, "PBE0-D3(BJ)": 105.2, "r²SCAN-D4": 105.5, "LC-ωPBE-D3(BJ)": 105.3, "ωB97M-V in C-PCM": 98.6}, "energy_without_thermal_terms_by_ωB97M-V_kJ_per_mol": 41.3, "centre": "Si2", "centre's_charge": 1.66, "centre's_neighbours": [{"atoms": "Si2–O5", "group": "OH(Si), which leaves", "length_ang": 1.898, "bond_order": 0.41, "charge": -0.85, "hydrogen_bonds_accepted": 0}, {"atoms": "Si2–C1", "group": "CH₃", "length_ang": 1.858, "bond_order": 0.84, "charge": -0.9, "angle_from_the_leaving_atom": 92}, {"atoms": "Si2–C3", "group": "CH₃", "length_ang": 1.855, "bond_order": 0.86, "charge": -0.89, "angle_from_the_leaving_atom": 96}, {"atoms": "Si2–O4", "group": "OH", "length_ang": 1.642, "bond_order": 0.8, "charge": -0.91, "hydrogen_bonds_accepted": 0, "angle_from_the_leaving_atom": 95}, {"atoms": "Si2–O10", "group": "OH₂", "length_ang": 2.277, "bond_order": 0.22, "charge": -0.74, "hydrogen_bonds_accepted": 0, "angle_from_the_leaving_atom": 177}], "other_changing_bonds": [{"atoms": "O5–H22", "length_ang": 1.066, "bond_order": 0.58}, {"atoms": "O8–H22", "length_ang": 1.429, "bond_order": 0.24}]}, "the products' complex"], "barrier_at_25_C_kJ_per_mol": {"ωB97M-V": 100.6, "PBE0-D3(BJ)": 105.2, "r²SCAN-D4": 105.5, "LC-ωPBE-D3(BJ)": 105.3, "ωB97M-V in C-PCM": 98.6}}, "net_reaction": {"about": "That bond's reaction with the neutral reagent, between separate molecules in the continuum with no explicit water, each at 1 mol/L but for water, which is pure. Against eight measured equilibria, ωB97M-V's net reactions are 28 kJ/mol (109%) too favourable for the four in which HF replaces a borate's OH, and 6 (47%) off on average for the rest.", "smiles": "C[Si](C)(O)O[SiH3] + O >> C[Si](C)(O)O + O[SiH3]", "free_energy_at_25_C_kJ_per_mol": {"ωB97M-V": 6.8, "PBE0-D3(BJ)": 7.6, "r²SCAN-D4": 6.5, "LC-ωPBE-D3(BJ)": 8.9, "CCSD(T)": 8.8, "ωB97M-V in C-PCM": 7.4}, "energy_without_thermal_terms_by_ωB97M-V_kJ_per_mol": 20.9}, "starts_in_the_search": 9845, "series": ["Si–OSiH₃, with OH or CH₃ on the centre, in which what changes is the number of CH₃ groups on the centre", "Si(CH₃)₂(OH)–OSiH₃ with each etchant"], "structures_ang": {"the separate cluster": ["C 1.816 -0.367 -0.385", "Si -0.008 -0.113 -0.574", "C -0.929 -1.588 -1.212", "O -0.174 1.186 -1.602", "O -0.674 0.280 0.891", "Si -0.570 1.307 2.169", "H 2.277 -0.633 -1.350", "H 2.020 -1.183 0.328", "H 2.305 0.546 -0.009", "H -0.834 -2.437 -0.515", "H -0.529 -1.900 -2.190", "H -2.001 -1.363 -1.333", "H -1.065 1.419 -1.903", "H 0.836 1.416 2.635", "H -1.414 0.773 3.263", "H -1.056 2.657 1.786"], "the reactants' complex": ["C 0.070 2.130 2.264", "Si -0.126 1.199 0.678", "C -0.921 2.136 -0.705", "O 1.379 0.661 0.213", "O -1.066 -0.157 0.969", "Si -1.480 -1.101 2.268", "O 1.701 0.378 -2.538", "O -1.731 -1.398 -1.468", "O 1.679 -2.080 0.394", "O 0.698 -1.984 -1.965", "H 0.592 1.521 3.020", "H 0.659 3.047 2.101", "H -0.912 2.420 2.672", "H -0.322 3.023 -0.965", "H -1.015 1.506 -1.604", "H -1.929 2.472 -0.414", "H 1.558 0.628 -0.754", "H -2.529 -0.423 3.066", "H -0.295 -1.349 3.123", "H -2.000 -2.379 1.733", "H 1.146 0.972 -3.069", "H 2.583 0.410 -2.945", "H -1.634 -0.954 -0.596", "H -2.306 -2.163 -1.311", "H -0.307 -1.801 -1.801", "H 2.600 -2.379 0.451", "H 1.703 -1.101 0.514", "H 1.120 -2.120 -1.032", "H 1.086 -1.114 -2.298"], "saddle 1": ["C 0.930 2.345 -0.869", "Si 0.182 0.722 -0.381", "C 0.091 -0.655 -1.625", "O -0.752 0.681 1.008", "O 1.597 0.011 0.554", "Si 2.901 0.755 1.348", "O -1.801 1.425 -1.220", "O 1.085 -2.338 1.092", "O -3.340 -0.771 -0.766", "O -1.610 -1.916 1.274", "H 1.951 2.195 -1.255", "H 0.983 3.030 -0.007", "H 0.340 2.835 -1.655", "H 1.100 -1.044 -1.829", "H -0.349 -0.308 -2.570", "H -0.525 -1.484 -1.248", "H -1.570 1.201 0.979", "H 3.874 1.202 0.332", "H 3.469 -0.290 2.224", "H 2.383 1.901 2.123", "H -1.782 1.686 -2.154", "H -2.818 -1.294 -0.121", "H 0.101 -2.371 1.233", "H 1.412 -1.043 0.815", "H 1.487 -2.619 1.931", "H -2.432 0.657 -1.161", "H -3.444 -1.354 -1.534", "H -1.393 -0.963 1.401", "H -2.068 -2.194 2.082"], "intermediate 1": ["C 1.680 -1.419 1.094", "Si 0.531 -0.423 0.030", "C -0.953 -1.204 -0.772", "O 0.796 1.217 -0.214", "O -0.507 0.191 1.546", "Si -0.526 1.766 2.177", "O 1.679 -0.703 -1.571", "O -0.736 2.329 -2.293", "O -1.757 -1.653 2.809", "O 0.608 0.380 -3.677", "H 1.112 -1.952 1.872", "H 2.389 -0.745 1.603", "H 2.261 -2.155 0.518", "H -1.513 -0.439 -1.334", "H -0.663 -1.998 -1.476", "H -1.632 -1.630 -0.019", "H 1.631 1.471 -0.634", "H -1.182 2.687 1.230", "H -1.335 1.645 3.411", "H 0.845 2.196 2.509", "H 1.310 -0.307 -2.434", "H 1.934 -1.621 -1.763", "H -1.022 -0.530 2.063", "H -1.684 2.153 -2.190", "H -0.329 2.032 -1.450", "H -2.722 -1.546 2.773", "H -1.540 -1.665 3.756", "H 0.080 1.124 -3.290", "H 1.245 0.798 -4.277"], "saddle 2": ["C -0.494 -1.019 -1.170", "Si -0.034 -0.729 0.606", "C -1.038 -1.431 1.992", "O 1.051 0.477 1.014", "O -1.445 1.003 0.494", "Si -3.057 1.172 0.906", "O 2.906 -1.458 -1.361", "O -0.329 2.518 -1.335", "O 1.336 -1.981 0.576", "O 2.266 1.274 -1.330", "H -0.159 -2.011 -1.509", "H -1.583 -0.955 -1.297", "H -0.034 -0.260 -1.820", "H -2.026 -1.757 1.628", "H -0.540 -2.306 2.438", "H -1.191 -0.683 2.784", "H 0.649 1.293 1.349", "H -3.162 1.208 2.381", "H -3.826 0.021 0.379", "H -3.550 2.436 0.312", "H 3.844 -1.619 -1.171", "H -1.073 1.612 -0.225", "H 2.824 -0.482 -1.486", "H 0.569 2.150 -1.490", "H -0.778 2.466 -2.193", "H 1.832 -2.119 1.402", "H 2.030 -1.828 -0.185", "H 2.010 1.107 -0.395", "H 3.004 1.901 -1.293"], "the products' complex": ["C -1.669 -2.316 0.154", "Si -1.603 -0.481 -0.037", "C -3.151 0.360 -0.592", "O -1.194 0.233 1.438", "O 2.128 -0.744 -0.284", "Si 2.738 -2.285 -0.361", "O 2.635 1.364 1.314", "O 0.338 2.367 1.197", "O -0.358 -0.146 -1.100", "O -0.017 2.607 -1.400", "H -1.906 -2.794 -0.810", "H -2.444 -2.603 0.882", "H -0.701 -2.709 0.503", "H -3.000 1.450 -0.650", "H -3.975 0.163 0.112", "H -3.452 0.001 -1.589", "H -0.742 -0.323 2.094", "H 2.724 -2.788 -1.757", "H 1.952 -3.213 0.491", "H 4.128 -2.199 0.138", "H 1.312 1.975 1.289", "H 0.740 2.925 -1.918", "H 2.869 1.066 2.208", "H -0.288 1.591 1.367", "H 0.218 2.590 0.219", "H 1.208 -0.559 -0.616", "H -0.247 0.798 -1.359", "H 2.534 0.539 0.769", "H -0.778 3.132 -1.701"], "saddle 3": ["C -2.002 0.216 -0.002", "Si -0.166 0.493 0.075", "C 0.690 2.097 -0.295", "O 0.765 -0.599 0.874", "O 0.102 -0.265 -1.644", "Si 0.131 0.461 -3.177", "O 1.762 1.840 3.442", "O -0.155 -2.746 -1.645", "O -0.212 -3.170 1.045", "O -0.569 1.476 2.090", "H -2.195 -0.844 -0.234", "H -2.419 0.810 -0.831", "H -2.540 0.480 0.918", "H 1.431 1.993 -1.101", "H 1.216 2.472 0.594", "H -0.047 2.859 -0.595", "H 0.356 -3.850 1.443", "H 1.506 0.914 -3.474", "H -0.803 1.604 -3.144", "H -0.305 -0.582 -4.127", "H 2.483 1.372 2.992", "H 0.018 -1.327 -1.648", "H 2.044 2.769 3.454", "H -0.179 -3.032 -0.697", "H 0.616 -3.187 -2.035", "H 0.418 -1.511 1.007", "H -1.086 -3.295 1.450", "H 0.272 1.617 2.599", "H -1.130 0.935 2.666"]}, "run_times": ["search by a learned potential (OrbMol-v2) plus a model of solvation (29 atoms): 779 s on 32 vCPUs (Intel Xeon).", "convergence of saddles, with the descents to their ends, by B3LYP-D4 in C-PCM water, in PySCF, 3 runs (29 atoms): 635 to 1,056 s each on 8 vCPUs (AMD EPYC).", "relaxation of the lowest candidates by B3LYP-D4 in C-PCM water, in PySCF, 3 runs (29 atoms): 382 to 437 s each on 8 vCPUs (AMD EPYC, Intel Xeon).", "vibrations by B3LYP-D4 in C-PCM water, in PySCF, 7 runs (16 to 29 atoms): 156 to 1,194 s each on 16 vCPUs (AMD EPYC, Intel Xeon).", "search by a learned potential (OrbMol-v2) plus a model of solvation, 3 runs (13 to 16 atoms): 90 to 310 s each on 16 vCPUs (AMD EPYC, Intel Xeon).", "relaxation of the lowest candidates by B3LYP-D4 in C-PCM water, in PySCF, 5 runs (3 to 16 atoms): 17 to 162 s each on 4 vCPUs (AMD EPYC).", "vibrations by B3LYP-D4 in C-PCM water, in PySCF, 4 runs (3 to 13 atoms): 7 to 189 s each on 4 vCPUs (AMD EPYC, Intel Xeon).", "search by a learned potential (OrbMol-v2) plus a model of solvation, 2 runs (3 to 6 atoms): 10 to 18 s each on 4 vCPUs (AMD EPYC).", "def2-TZVPD single points in PySCF, in four functionals in SMD water, and in ωB97M-V also in C-PCM and a vacuum, 11 runs (3 to 29 atoms): 18 to 1,075 s each on 4 vCPUs (AMD EPYC)."]}